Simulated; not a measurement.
{"formula": "Ca4Pt", "space_group": "Cmce", "property": "Bader charges", "method": {"name": "r²SCAN+rVV10, with Bader's analysis of the density", "program": "our DFT code", "known_error": "In our tests on over 100 crystals, our DFT code's and VASP's mean charges of an element differed by 0.01 e in the median, and by about 0.3 e at most, in perchlorates, where our DFT code's match a calculation with all the electrons."}, "notes": ["Sites are numbered by element in the order of the structure's list, and are given only where an element's atoms differ by 0.05 e or more.", "A Bader charge is not an oxidation state: in a salt it's usually smaller, and in an alloy it also counts how the atoms share the space.", "Our own script averages the atoms' charges, and gives any maximum of the density on a bond between two like atoms of a non-metal or metalloid to those atoms.", "Electrons between the atoms, as in an electride, count as an atom's unless the density has a maximum there.", "The values leave out spin–orbit coupling."], "structure": {"cell": {"a": 7.936, "b": 13.825, "c": 6.592}, "sites": [["Ca", "8e", 0.25, 0.0825, 0.25], ["Ca", "8f", 0, 0.1658, 0.7594], ["Pt", "4a", 0, 0, 0]], "relaxed_in": "r²SCAN+rVV10", "starting_structure": "a calculated one from the Alexandria database"}, "values": {"mean_charges_e": {"Ca": 0.79, "Pt": -3.17}, "charges_of_unlike_sites_e": {"Ca1": 1.12, "Ca2": 0.46}, "mean_basin_volumes_Å3": {"Ca": 29.4, "Pt": 63.2}}, "ground_state": {"method": "r²SCAN+rVV10", "program": "our DFT code", "energy_above_hull_meV_per_atom": 36, "magnetic_order": "none"}, "run_times": {"this_property": ["Our DFT code, r²SCAN+rVV10 single point with Bader charges (10 atoms, 240 k-points): 14 s on 16 vCPUs (AMD EPYC)."]}}